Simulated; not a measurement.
{"formula": "Sc3PdAuIn3", "space_group": "P-6", "property": "Mössbauer parameters", "of": {"nucleus": "197Au"}, "method": {"name": "r²SCAN", "program": "dft", "known_error": "Those of linear gold(I) were 11 to 38% too small, and those of square-planar gold(III) up to 1.9 mm/s off, most of all where the measured one is near zero."}, "notes": ["Spin–orbit coupling is left out, which can move the gradients at and beside Au and In. In our tests it moved some heavy elements' by next to nothing, and Bi's in Bi₂Se₃ by over half.", "The line was fitted to shifts from −1.47 to +2.45 mm/s, so one outside that range may be further off."], "structure": {"cell": {"a": 7.497, "c": 3.399}, "sites": [["Sc", "3j", 0.0781, 0.3253, 0], ["Pd", "1b", 0, 0, 0.5], ["Au", "1d", "1/3", "2/3", 0.5], ["In", "3k", 0.43, 0.3309, 0.5]], "relaxed_in": "r²SCAN", "starting_structure": "a calculated one from the Open Quantum Materials Database"}, "values": {"sites": {"Au": {"isomer_shift_mm_per_s": null, "quadrupole_splitting_mm_per_s": 1.39, "Vzz_1e21_V_per_m2": 13.1, "asymmetry": 0, "Vzz_axis": "along c"}}}, "ground_state": {"method": "r²SCAN", "program": "dft", "energy_above_hull_meV_per_atom": 9, "magnetic_order": "none"}, "notes_on_the_results": {"notes": ["The parameters are for atoms at rest. Velocities are for the γ ray of 77.3 keV. The splitting has the sign of eQVzz, for the ground level's tabulated quadrupole moment Q of +547 mb (Stone, IAEA, INDC(NDS)-0833, 2021).", "At Au the isomer shift comes out as +5.93 mm/s.", "By Löwdin's projections in the DFT code, Au's d orbitals hold 9.56 electrons, and dxy + dx²−y² − (dxz + dyz)/2 − dz² is −0.04, with z along the axis of Vzz. These counts move charge from anions to cations, so they compare only between sites with like neighbours, and to about 0.03 electron. A positive imbalance makes Vzz more positive, but uneven p orbitals, which aren't counted, often outweigh it.", "The isomer shift is against a source in Pt, from the density at the nucleus by a straight line that is fitted to the measured shifts of 12 sites. It misses those by nearly a fifth of their range, so the shift isn't given as a value."]}, "run_times": {"this_property": ["r²SCAN single point with electric field gradients (8 atoms, 2,904 k-points): 2.2 min on 4 vCPUs (Intel Xeon).", "r²SCAN single point with electric field gradients on a coarser k-mesh as a check (8 atoms, 1,425 k-points): 98 s on 4 vCPUs (Intel Xeon).", "r²SCAN single point (8 atoms, 735 k-points): 40 s on 4 vCPUs (AMD EPYC).", "Together these used 18 vCPU-minutes."]}}